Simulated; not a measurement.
{"formula": "Tl3Pb2UTe6", "space_group": "C2/m", "property": "band gap", "method": {"name": "HSE06, without phonons or spin–orbit coupling", "program": "dft", "known_error": "We have no test on such magnets, and in our tests on four magnetic dioxides of actinides HSE06 missed the measured gap by 0.3 eV on average."}, "notes": ["Whether the gap is direct is judged in the zone of the magnetic cell, which is twice as large as the crystal's primitive cell and folds its bands.", "Spin–orbit coupling, which is left out, splits a partly filled f shell, and may change this gap markedly.", "The remaining notes are on the crystal's structure and ground state.", "A partly filled 5f shell has several states in r²SCAN, and a calculation can end in one that is up to 0.1 eV per atom above the lowest, with another gap and another ranking of the magnetic orders.", "The ground state's moments on uranium are the spins alone, without the orbital moments that spin–orbit coupling brings. The real moments on uranium, and their order, may be quite different, or they may vanish.", "r²SCAN+rVV10 can choose the wrong magnetic order, or give one to a crystal that really has none."], "caution": "The crystal's structure or ground state is in some doubt; see the notes after the results.", "values": {"band_gap_eV": 0.74, "gap_type": "indirect, but nearly direct", "least_direct_gap_eV": 0.76, "band_gap_with_spin_orbit_eV": null}, "structure": {"cell": {"a": 7.933, "b": 13.613, "c": 8.252, "beta": 108.35}, "sites": [["Tl", "2a", 0, 0, 0], ["Tl", "4g", 0, 0.3269, 0], ["Pb", "4h", 0, 0.1652, 0.5], ["U", "2d", 0, 0.5, 0.5], ["Te", "4i", 0.2678, 0, 0.7299], ["Te", "8j", 0.2283, 0.3441, 0.7198]], "relaxed_in": "r²SCAN+rVV10", "starting_structure": "a calculated one from the Alexandria database"}, "ground_state": {"method": "r²SCAN+rVV10", "program": "dft", "energy_above_hull_meV_per_atom": 0, "band_gap_eV": 0.65, "band_gap_with_spin_orbit_eV": 0.67, "magnetic_order": "antiferromagnetic"}, "notes_on_the_results": {"notes": ["HSE06 with spin–orbit coupling isn't set up here for magnets. The change that the coupling makes in r²SCAN+rVV10 would leave a gap of 0.76 eV, but what it does to this partly filled shell there needn't hold in HSE06.", "The remaining notes are on the crystal's structure and ground state.", "The ground state's band edges weren't searched for again with spin–orbit coupling, so its gap with that may be too wide."]}, "run_times": {"this_property": ["HSE06 single point with band energies, 2 runs (24 atoms, 12 k-points, bands at 6 k-points, spin-polarised): 26 min to 1.8 h each on 32 vCPUs (Intel Xeon).", "PBEsol+U single point, 2 runs (24 atoms, 4 k-points, spin-polarised): 1.7 to 9.8 min each on 4 vCPUs (Intel Xeon).", "PBEsol+U search for the lowest filling of the orbitals (24 atoms, 4 k-points, spin-polarised, light settings): 7.3 min on 16 vCPUs (Intel Xeon).", "Together these used 75 vCPU-hours."]}}